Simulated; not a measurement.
{"formula": "NaLi2PS4", "space_group": "I-42m", "property": "effective masses", "method": {"name": "r²SCAN without spin–orbit coupling or phonons, as the bare bands' conductivity masses, averaged over each edge's carriers at 300 K", "program": "The DFT code and BoltzTraP2 26.3.1", "known_error": "In our tests against HSE06 with spin–orbit coupling, r²SCAN's mean masses were 8% off for the electrons of 12 semiconductors and 13% off for the holes of nine, which were mostly too light."}, "notes": ["A carrier's mass is the harmonic mean over directions.", "The distance to the next band is the least at one k-point, among the states within 0.1 eV of the edge.", "Coordinates of k are in the reciprocal axes of the conventional cell.", "The remaining notes are on the crystal's structure and ground state.", "The gap in r²SCAN is typically 20 to 30% too narrow, by our tests."], "values": {"electron_mass_mₑ": 0.64, "electron_masses_by_direction_mₑ": {"in the ab plane": 0.7, "along c": 0.55}, "electron_density_of_states_mass_mₑ": 0.63, "effective_density_of_conduction_states_at_300_K_per_cm3": 1.3e+19, "conduction_bottom_at": "zone-boundary point k = (0, 0, 1)", "distance_to_the_next_conduction_band_eV": 1.54, "hole_mass_mₑ": 2.4, "hole_masses_by_direction_mₑ": {"in the ab plane": 3.1, "along c": 1.7}, "hole_density_of_states_mass_mₑ": 2.9, "effective_density_of_valence_states_at_300_K_per_cm3": 1.3e+20, "valence_top_at": "zone-boundary point k = (0, 0, 1)", "distance_to_the_next_valence_band_eV": 0.04}, "structure": {"cell": {"a": 6.263, "c": 8.149}, "sites": [["Na", "2a", 0, 0, 0], ["Li", "4d", 0, 0.5, 0.25], ["P", "2b", 0, 0, 0.5], ["S", "8i", 0.1914, 0.1914, 0.3584]], "relaxed_in": "r²SCAN", "starting_structure": "a calculated one, made by putting other elements into a structure from the Materials Project or the Crystallography Open Database and relaxing it with the learned potential PET-OMat"}, "ground_state": {"method": "r²SCAN", "program": "dft", "energy_above_hull_meV_per_atom": 0, "magnetic_order": "none"}, "run_times": {"this_property": ["r²SCAN single point with band energies, 2 runs (8 atoms, 75 k-points): 8 s (bands at 40 k-points) and 16 s (bands at 180 k-points) on 4 vCPUs (AMD EPYC).", "r²SCAN single point with band energies, 3 runs (8 atoms, 75 k-points): from 5 s (bands at 201 k-points) to 10 s (bands at 320 k-points) on 16 vCPUs (AMD EPYC), summing to 23 s.", "BoltzTraP2, band interpolation and Boltzmann transport (8 atoms, 4 bands, 397 irreducible k-points): 4 s on 4 vCPUs (AMD EPYC).", "Together these used 8.0 vCPU-minutes."]}}